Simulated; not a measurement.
{"formula": "SrAg2Te2", "space_group": "Pnma", "property": "orbital make-up of the electronic states", "method": {"name": "r²SCAN+rVV10, with Löwdin's projections of the states", "program": "our DFT code", "known_error": "In our tests on 61 crystals, our DFT code and VASP agreed within 0.05 eV on a centre and 1 point on a share nine times in ten, but another choice of orbitals often changes a share by 10 to 60% of itself, and typically moves a centre by 0.1 eV, or by 0.3 for an early metal's d and 0.7 for a metal's p."}, "notes": ["Our DFT code projects the states on free atoms' orbitals, made orthogonal by Löwdin's method, and our own script averages over energy, so counts and shares are approximate.", "A shell's centre is the mean energy of the middle 80% of its filled states, over all its element's atoms, and its marks are the means around their 10% and 90% points. Its count includes its share of the bonds, so a formally empty shell has one too.", "Energies are from the valence-band top, and states are counted down to −12 eV, or −17 for Te 5s and Te 5p. A shell may have gaps between its marks, so its centre is a mean and needn't be a level. Weight in a distant band can pull a mark far out, and the centre too.", "The shares of the highest filled and the lowest empty state are means over any states that are degenerate with them. Those within 0.3 eV can differ, since a flatter band nearby can outweigh that state.", "The rest of the states lies in shells that aren't named, such as most elements' outer s, or in no orbital, as between the atoms. At the lowest empty state it is so large that the named shells are a poor description. Most metals' empty p shells aren't projected on, so their neighbours' counts and shares take in part of that weight.", "The empty d shell of Sr is projected on for the shares, and not for the counts.", "The d shell of Sr is wide enough to take in part of the neighbours' states, so its weight in the filled states can be too high.", "These states are calculated without spin–orbit coupling, which would split Te 5p.", "The remaining notes are on the crystal's structure and ground state.", "r²SCAN+rVV10 puts Cu's and Ag's filled d levels too high, so such a compound's gap is typically 0.6 to 1.1 eV too narrow, and can close.", "With spin–orbit coupling a gap in r²SCAN+rVV10 is usually too narrow, so it needn't be nearer the real one than the gap without."], "caution": "The crystal's structure or ground state is in some doubt; see the notes after the results.", "values": {"filled_shells": {"Ag 4d": {"electrons_per_atom": 9.9, "centre_eV": -4.39, "lower_mark_eV": -5.3, "upper_mark_eV": -2.9}, "Te 5s": {"electrons_per_atom": 1.8, "centre_eV": -11.2, "lower_mark_eV": -11.5, "upper_mark_eV": -8.3}, "Te 5p": {"electrons_per_atom": 5.1, "centre_eV": -2.56, "lower_mark_eV": -5.2, "upper_mark_eV": -0.7}}, "shares_within_0.3_eV_of_the_valence_band_top_percent": {"Te 5p": 73, "Ag 4d": 19, "Sr 4d": 5, "the rest": 3}, "shares_within_0.3_eV_of_the_conduction_band_bottom_percent": {"Te 5p": 25, "Sr 4d": 22, "Te 5s": 13, "Ag 4d": 2, "the rest": 38}, "shares_of_the_highest_filled_state_percent": {"Te 5p": 77, "Ag 4d": 19, "Sr 4d": 3, "the rest": 1}, "shares_of_the_lowest_empty_state_percent": {"Te 5s": 26, "Te 5p": 24, "Ag 4d": 4, "Sr 4d": 3, "the rest": 44}}, "structure": {"cell": {"a": 10.874, "b": 4.522, "c": 11.517}, "sites": [["Ag", "4c", 0.0461, 0.25, 0.056], ["Ag", "4c", 0.0584, 0.25, 0.5623], ["Sr", "4c", 0.2566, 0.25, 0.2963], ["Te", "4c", 0.302, 0.25, 0.0088], ["Te", "4c", 0.485, 0.25, 0.6987]], "relaxed_in": "r²SCAN+rVV10", "starting_structure": "a guess, made by putting other elements into another crystal's structure, and relaxing or resizing it with learned potentials"}, "ground_state": {"method": "r²SCAN+rVV10", "program": "our DFT code", "energy_above_hull_meV_per_atom": 44, "magnetic_order": "none"}, "notes_on_the_results": {"notes": ["The remaining notes are on the crystal's structure and ground state.", "Another structure of this formula, one from OQMD in space group P-3m1, lies 23 meV per atom below the crystal.", "The ground state's band edges weren't searched for again with spin–orbit coupling, so its gap with that may be too wide."]}, "run_times": {"this_property": ["Our DFT code, r²SCAN+rVV10 single point with density of states, 2 runs (20 atoms, 54 k-points, 300-point k-mesh for the density of states): 40 to 69 s each on 16 vCPUs (AMD EPYC).", "Of these, the runs added for the analysis of the shells (methods run: r²SCAN+rVV10) used 11 vCPU-minutes.", "Of these, the runs added for the analysis of the band edges (methods run: r²SCAN+rVV10) used 18 vCPU-minutes.", "A calculation may also rest on runs that weren't added for it."]}}